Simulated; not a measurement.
{"formula": "Ca2Co2CP2", "space_group": "C2/m", "property": "plasma frequency and Fermi velocity", "method": {"name": "r²SCAN", "program": "The DFT code and BoltzTraP2 26.3.1", "known_error": "In our tests on 28 metals, its plasma frequencies missed the measured ones by 13% in the median and were mostly too high, most of all in the magnets Fe and FeSn, at 1.7 and 2.6 times the measured."}, "notes": ["BoltzTraP2 interpolated the bands from 2017 irreducible k-points. The sums over the Fermi surface are at 300 K, without spin–orbit coupling. The plasma frequency is Drude's, unscreened. All electrons are taken to have one mean free path λ, which isn't calculated. Correlations that make electrons heavier are left out.", "These are the figures of the magnetic order that is given, and can change much with that order.", "The remaining notes are on the crystal's structure and ground state.", "r²SCAN puts the magnetic metals Cr, Fe and Co too low in energy beside many of their compounds, so one that has been made can seem unstable, most of all where that element is among its competing phases."], "caution": "The crystal's structure or ground state is in some doubt; see the notes after the results.", "structure": {"cell": {"a": 10.578, "b": 3.764, "c": 6.678, "beta": 125.23}, "sites": [["Ca", "4i", 0.4396, 0, 0.6875], ["Co", "4i", 0.1857, 0, 0.0699], ["C", "2a", 0, 0, 0], ["P", "4i", 0.187, 0, 0.7381]], "relaxed_in": "r²SCAN", "starting_structure": "a calculated one from the Alexandria database"}, "values": {"plasma_frequency_eV": 2.71, "rms_fermi_velocity_1e5_m_per_s": 3.47, "resistivity_times_mean_free_path_1e-16_ohm_m2": 25.2, "lowest_plasma_frequency_eV": 1.5, "highest_plasma_frequency_eV": 3.72, "resistivity_times_mean_free_path_along_best_axis_1e-16_ohm_m2": 14.2, "resistivity_times_mean_free_path_along_worst_axis_1e-16_ohm_m2": 62.1}, "ground_state": {"method": "r²SCAN", "program": "dft", "energy_above_hull_meV_per_atom": 112, "magnetic_order": "antiferromagnetic"}, "notes_on_the_results": {"notes": ["The plasma frequency is 3.72 eV along b, 2.45 at 7° from the normal to the bc plane and 1.50 at 7° from c, with a root mean square of 2.71. On their own k-mesh, these sums have 0.36 states per eV and atom at the Fermi level.", "The resistivity times λ is 14.2 × 10⁻¹⁶ Ω m² along b, 30.8 at 9° from the normal to the bc plane and 62.1 at 9° from c, with a harmonic mean of 25.2.", "The remaining notes are on the crystal's structure and ground state.", "DFT often gives a metal weak moments that the real one lacks, so this one's may not be real."]}, "run_times": {"this_property": ["r²SCAN single point with band energies, 11 runs (14 atoms, 576 k-points, spin-polarised): from 38 s (bands at 112 k-points) to 1.8 min (bands at 320 k-points) on 16 vCPUs, summing to 13 min.", "BoltzTraP2, band interpolation and Boltzmann transport, 4 runs (14 atoms, 16 bands): from 6 s (112 irreducible k-points) to 31 s (2,017 irreducible k-points) on 4 vCPUs (AMD EPYC), summing to 51 s.", "Together these used 3.5 vCPU-hours."]}}